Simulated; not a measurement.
{"formula": "ZrV2O7", "space_group": "Pa-3", "property": "quasiparticle band gap", "method": {"name": "G₀W₀ from r²SCAN with the DFT code's correction for the incomplete basis, without phonons or spin–orbit coupling, but for the values that name the coupling", "program": "The DFT code, with the basis correction from", "known_error": "In our tests on 28 compounds of Ti, V or Cr, G₀W₀ from r²SCAN with the basis correction and the self-energy's diagonal alone missed 9 measured band gaps by 0.3 eV on average (by 6% in the median) and by 0.9 at worst, and was too wide in 7 and too narrow in 2. It lay from 0.27 eV below to 2.61 eV above the 19 measured optical gaps, which excitons can lower, and differed from them by 32% in the median. Spin–orbit coupling was included in 24 of those tests."}, "notes": ["For the gap with spin–orbit coupling, each band edge is moved as the coupling moves it in r²SCAN.", "Excitons absorb light below this gap: by some tens of meV in a covalent semiconductor, by up to several tenths of an eV in an oxide, and by 1 to 4 eV where molecular ions or separate groups, such as NO₂⁻ or VO₄³⁻, hold them.", "Coordinates of k are in the reciprocal axes of the conventional cell."], "caution": "Some of these results are doubtful; see the notes after them.", "values": {"band_gap_eV": 4.43, "gap_type": "indirect, but nearly direct", "valence_top_at": "near k = (0.3, 0, 0)", "conduction_bottom_at": "Γ", "least_direct_gap_eV": 4.46, "least_direct_gap_at": "Γ", "numerical_error_eV": 0.25, "quasiparticle_weight_at_valence_top": 0.72, "quasiparticle_weight_at_conduction_bottom": 0.74, "gap_between_the_same_states_in_r²SCAN_eV": 2.98, "gap_between_the_same_states_with_bare_exchange_eV": 14.6, "band_gap_with_spin_orbit_eV": 4.42, "least_direct_gap_with_spin_orbit_eV": 4.45}, "measured": ["Measured: optical gap 2.05 eV (ceramic, 298 K, UV-vis absorption)."], "structure": {"cell": {"a": 8.914}, "sites": [["Zr", "4a", 0, 0, 0], ["V", "8c", 0.3858, 0.3858, 0.3858], ["O", "4b", 0.5, 0.5, 0.5], ["O", "24d", 0.0636, 0.7051, 0.4082]], "relaxed_in": "r²SCAN", "starting_structure": "a calculated one from the Materials Project"}, "ground_state": {"method": "r²SCAN", "program": "dft", "energy_above_hull_meV_per_atom": 0, "band_gap_eV": 2.98, "magnetic_order": "none"}, "notes_on_the_results": {"notes": ["At their nearest, the two edges' k-points lie 0.21 Å⁻¹ apart.", "Other k-points, in another valley or along a flat band, lie so near an edge in energy that whether the gap is direct is too close to tell. Taken at face value, the valence band is 0.04 eV lower at a point near k = (0.5, 0, 0.3) than at a point near k = (0.3, 0, 0).", "On 8 k-points, with the screening and the empty bands cut off at 100 eV, G₀W₀'s gap is an unconverged 4.65 eV between the final edge states. Extrapolating the mesh, from 4 and 8 points, changes that by 0.00 eV. The DFT code's own correction for the incomplete basis, taken from two further runs on that finer mesh, one without it and one with it and with the program's own choice of bands and screening cutoff, changes it by −0.22 eV. The numerical error is about ±0.25 eV, mostly from the basis. The basis's share of that error isn't measured for this crystal, but is taken as 40% of the correction, and at least 0.25 eV.", "The compact d levels of V converge very slowly with the basis in GW, so where they form a band edge, the gap rests on the DFT code's correction for that basis, and may be off by a few tenths of an eV. Its accuracy isn't established for V, where the error may be larger.", "Spin–orbit coupling changes r²SCAN's gap by under 0.02 eV.", "As is usual, this G₀W₀ takes only the self-energy's diagonal, and linearises the quasiparticle equation. The weights Z are from the runs without the basis correction.", "The DFT code gives the quasiparticle levels and their correction for the basis, and our own scripts extrapolate them in k-points and interpolate them onto a denser mesh of k-points."]}, "run_times": {"this_property": ["G₀W₀@r²SCAN quasiparticle energies with their ground state, 2 runs (40 atoms, 1,769 bands, 100 eV screening cutoff): 44 s (4 k-points) and 2.1 min (2×2×2 k-mesh) on 16 vCPUs (AMD EPYC).", "G₀W₀@r²SCAN quasiparticle energies without the basis correction, with their ground state (40 atoms, 2×2×2 k-mesh, 1,769 bands, 100 eV screening cutoff): 13 min on 16 vCPUs (Intel Xeon).", "G₀W₀@r²SCAN quasiparticle energies with the basis correction, with their ground state (40 atoms, 2×2×2 k-mesh, 1,125 bands, 100 eV screening cutoff): 15 min on 16 vCPUs (Intel Xeon).", "r²SCAN+SOC single point with band energies (40 atoms, 3×3×3 k-mesh, with a search for the band edges over many further k-points): 37 s on 16 vCPUs (AMD EPYC).", "r²SCAN single point with band energies (40 atoms, 3×3×3 k-mesh, bands at 1 k-point): 12 s on 4 vCPUs (Intel Xeon 6975P-C).", "Together these used 8.2 vCPU-hours."]}}